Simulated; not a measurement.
{"formula": "MnVSbO6", "space_group": "Pbcn", "property": "Bader charges", "method": {"name": "r²SCAN+U (U = 1.7 eV on Mn and 1 eV on V), with Bader's analysis of the density", "program": "our DFT code", "known_error": "In our tests on over 100 crystals, our DFT code's and VASP's mean charges of an element differed by 0.01 e in the median, and by about 0.3 e at most, in perchlorates, where our DFT code's match a calculation with all the electrons."}, "notes": ["Sites are numbered by element in the order of the structure's list, and are given only where an element's atoms differ by 0.05 e or more.", "A Bader charge is not an oxidation state: in a salt it's usually smaller, and in an alloy it also counts how the atoms share the space.", "Our own script averages the atoms' charges, and gives any maximum of the density on a bond between two like atoms of a non-metal or metalloid to those atoms.", "The values leave out spin–orbit coupling.", "The remaining notes are on the crystal's structure and ground state.", "In our tests on oxides of divalent Mn or Ni, the gap in r²SCAN with a U was mostly too narrow, by up to 1.8 eV.", "r²SCAN+U can choose the wrong magnetic order, or give one to a crystal that really has none."], "caution": "The crystal's structure or ground state is in some doubt; see the notes after the results.", "values": {"mean_charges_e": {"Mn": 1.65, "V": 2.33, "Sb": 3.11, "O": -1.18}, "charges_of_unlike_sites_e": {"O1": -1.22, "O2": -1.28, "O3": -1.05}, "mean_basin_volumes_Å3": {"Mn": 9.5, "V": 6.6, "Sb": 8.9, "O": 12.4}}, "structure": {"cell": {"a": 4.658, "b": 17.191, "c": 4.96}, "sites": [["Mn", "4c", 0, 0.0583, 0.25], ["V", "4c", 0, 0.3983, 0.25], ["Sb", "4c", 0, 0.7184, 0.25], ["O", "8d", 0.204, 0.3673, 0.5573], ["O", "8d", 0.2453, 0.2947, 0.0752], ["O", "8d", 0.2485, 0.4571, 0.1111]], "relaxed_in": "r²SCAN+U (U = 1.7 eV on Mn and 1 eV on V)", "starting_structure": "a measured one from the Crystallography Open Database"}, "ground_state": {"method": "r²SCAN+U", "program": "our DFT code", "energy_above_hull_meV_per_atom": 0, "magnetic_order": "ferromagnetic", "kind_of_order_is_decided_in_this_method": false}, "notes_on_the_results": {"notes": ["The remaining notes are on the crystal's structure and ground state.", "The magnetic order is undecided, since the lowest states are too close to rank with confidence."]}, "run_times": {"this_property": ["Our DFT code, r²SCAN+U single point with Bader charges (36 atoms, 112 k-points, spin-polarised): 67 s on 16 vCPUs (AMD EPYC)."]}}